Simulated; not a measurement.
{"formula": "MnIrCuGa", "space_group": "F-43m", "property": "relaxed structure and formation energy", "method": {"name": "r²SCAN", "program": "dft", "known_error": "On magnetic metals in our tests, it missed measured formation enthalpies by 0.08 eV per atom and volumes by 2% on average. Its competing phases and elements may have used any of our builds. Put on one zero, their energies agreed within 0.13 meV per atom in nine of ten, but about one magnetic run in fifty ended in another state."}, "notes": ["A learned potential took the relaxation's first steps, and DFT finished it. No distortion of lower symmetry was looked for, except any that an order of spins or orbitals brings, so the crystal may be unstable against one.", "The values with spin–orbit coupling rest on a further run, with no atom moved and the spins started along c. All the others leave it out.", "The hull is built from a list of measured and predicted phases of these elements, in the same method. Most of those were relaxed by a learned potential and then loosely by DFT, which in a few left the potential's cell as it was.", "In our tests the cohesive energies of 22 transition metals missed by 0.4 eV per atom on average, and a compound carries its elements' errors in proportion.", "The states at the Fermi level are averaged over about 0.1 eV.", "Our list of phases has no other structure of this formula, so none was compared.", "r²SCAN can give a metal moments that are too large, or that the real one lacks, and can choose the wrong order."], "caution": "Some of these results are doubtful; see the notes after them.", "structure": {"cell": {"a": 5.988}, "sites": [["Mn", "4a", 0, 0, 0], ["Ir", "4b", 0.5, 0.5, 0.5], ["Cu", "4c", 0.25, 0.25, 0.25], ["Ga", "4d", 0.75, 0.75, 0.75]], "relaxed_in": "r²SCAN", "before_relaxation": {"source": "a calculated one from the Open Quantum Materials Database", "space_group": "F-43m", "cell": {"a": 5.992}, "sites": [["Mn", "4a", 0, 0, 0], ["Ir", "4b", 0.5, 0.5, 0.5], ["Cu", "4c", 0.25, 0.25, 0.25], ["Ga", "4d", 0.75, 0.75, 0.75]]}}, "values": {"formation_energy_eV_per_atom": -0.294, "energy_above_hull_meV_per_atom": 58, "cohesive_energy_eV_per_atom": 4.57, "band_gap_eV": 0.0, "states_at_fermi_level_per_eV_per_atom": 0.29, "unenhanced_sommerfeld_coefficient_mJ_per_K2_per_mol_of_atoms": 0.68, "density_g_per_cm3": 11.77, "volume_Å3_per_atom": 13.42, "magnetic_order": "antiferromagnetic", "kind_of_order_is_decided_in_this_method": true, "net_moment_μB_per_formula_unit": 0.0, "formation_energy_with_spin_orbit_eV_per_atom": -0.286, "band_gap_with_spin_orbit_eV": 0.0, "states_at_fermi_level_with_spin_orbit_per_eV_per_atom": 0.29, "dimensions_of_bonding": 3, "is_polar": false, "nearest_neighbours_Å": {"Ir–Cu": 2.59, "Mn–Ga": 2.59}, "neighbours": {"Mn": "4 Ga at 2.59 Å, 4 Cu at 2.59 Å and 6 Ir at 2.99 Å", "Ir": "4 Cu at 2.59 Å, 4 Ga at 2.59 Å and 6 Mn at 2.99 Å", "Cu": "4 Ir at 2.59 Å, 4 Mn at 2.59 Å and 6 Ga at 2.99 Å", "Ga": "4 Mn at 2.59 Å, 4 Ir at 2.59 Å and 6 Cu at 2.99 Å"}, "lowest_mixture_of_other_formulas": [{"formula": "MnIr2Ga4", "space_group": "R-3m", "share_of_atoms": 0.389, "formation_energy_eV_per_atom": -0.496, "structure_is_by_analogy": true}, {"formula": "MnIr", "space_group": "P4/mmm", "share_of_atoms": 0.278, "formation_energy_eV_per_atom": -0.471, "structure_is_by_analogy": true}, {"formula": "Mn2Cu3Ga", "space_group": "R-3m", "share_of_atoms": 0.167, "formation_energy_eV_per_atom": -0.174, "structure_is_from": "the Materials Project"}, {"formula": "Cu", "share_of_atoms": 0.167}], "energy_above_that_mixture_meV_per_atom": 58}, "notes_on_the_results": {"notes": ["The formation energy is relative to antiferromagnetic δ-Mn (lower in r²SCAN than its usual form), fcc Ir, fcc Cu and α-Ga.", "In its magnetic order, a distortion strains the crystal by up to 0.3%, which is averaged out in the structure that is given.", "Its electrons could fill whole bands, but these overlap the next by at least 1.96 eV."]}, "run_times": {"relaxation_and_ground_state": ["The learned potential PET-OMat, first guess at the structure, which DFT may not use (4 atoms): 8 s on 4 vCPUs (AMD EPYC).", "r²SCAN single point, 7 runs (spin-polarised): from 8 s (4 atoms, 9×9×9 k-mesh, light settings) to 42 s (8 atoms, 864 k-points) on 4 vCPUs (Intel Xeon), summing to 2.4 min.", "r²SCAN single point (16 atoms, 256 k-points, spin-polarised, light settings): 8 s on 16 vCPUs (AMD EPYC).", "r²SCAN relaxation (4 atoms, 9×9×9 k-mesh, spin-polarised, 5 steps): 18 s on 4 vCPUs (Intel Xeon).", "r²SCAN relaxation, 3 runs (spin-polarised): from 10 s (4 atoms, 16×16×16 k-mesh, 5 steps) to 43 s (16 atoms, 200 k-points, 6 steps) on 16 vCPUs (Intel Xeon), summing to 67 s.", "r²SCAN single point with band energies (8 atoms, 864 k-points, bands at 213 k-points, spin-polarised): 39 s on 16 vCPUs (Intel Xeon).", "r²SCAN single point with density of states (8 atoms, 196 k-points, 1,568-point k-mesh for the density of states, spin-polarised): 15 s on 16 vCPUs (AMD EPYC).", "r²SCAN+SOC single point with density of states (8 atoms, 196 k-points, 1,568-point k-mesh for the density of states): 94 s on 16 vCPUs (Intel Xeon).", "Together these used 71 vCPU-minutes."]}}